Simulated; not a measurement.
{"formula": "Sr2Fe2O5", "space_group": "Ima2", "property": "piezoelectric response", "method": {"name": "r²SCAN+U (U = 2.5 eV on Fe), from the Berry phases and stresses of strained cells, the Born charges and the vibrations at Γ, at 0 K, with those charges from Berry phases, and with the electronic permittivity in HSE06, in its magnetic order", "program": "dft", "known_error": "In our tests of r²SCAN on three crystals like wurtzite, d₃₃ was 2 to 20% from the measured one, and a soft crystal's coefficients, or those whose electrons' and atoms' parts largely cancel, can be much further off; none of those tests was on a magnet."}, "notes": ["Perturbation theory here doesn't take r²SCAN with spin, so the electronic permittivity, on which k² and g rest in part, is HSE06's. In our tests HSE06's electronic permittivity was 5% below the measured one in MnO, and 7 to 25% below PBEsol+U's in four oxides.", "The coefficients are the independent ones of one domain, in Voigt's notation, with x along a and y in the plane of a and b. e is for a held strain, and d for a free crystal. Both change sign in the inverted crystal.", "The remaining notes are on the crystal's structure and ground state.", "In our tests on oxides, the gap in r²SCAN with a U missed measured ones by 0.5 eV on average, and was about as often too wide as too narrow.", "r²SCAN+U can choose the wrong magnetic order, or give one to a crystal that really has none."], "structure": {"cell": {"a": 15.473, "b": 5.708, "c": 5.543}, "sites": [["Sr", "8c", 0.1087, 0.017, 0], ["Fe", "4a", 0, 0, 0.4953], ["Fe", "4b", 0.25, 0.5683, 0.0356], ["O", "4b", 0.25, 0.6408, 0.3698], ["O", "8c", 0.0086, 0.7474, 0.2468], ["O", "8c", 0.1397, 0.0514, 0.4808]], "relaxed_in": "r²SCAN+U (U = 2.5 eV on Fe)", "starting_structure": "a calculated one from the Materials Project"}, "values": {"largest_longitudinal_e_C_per_m2": 0.56, "largest_longitudinal_d_pC_per_N": 4.6, "largest_shear_d_pC_per_N": 8.9, "size_of_hydrostatic_d_pC_per_N": 1.0, "largest_longitudinal_g_mV_m_per_N": 24.0, "largest_thickness_coupling_k2_percent": 0.8, "largest_shear_thickness_coupling_k2_percent": 2.2, "largest_clamped_film_e31f_C_per_m2": 0.74, "largest_harvesting_figure_GPa": 3.4, "e_C_per_m2": {"e15": -0.48, "e24": -0.06, "e31": -0.61, "e32": -0.15, "e33": 0.3}, "d_pC_per_N": {"d15": -7.7, "d24": -1.1, "d31": -5.7, "d32": 1.2, "d33": 3.5}, "elastic_constants_GPa": {"C11": 188, "C12": 112, "C13": 93.1, "C22": 204, "C23": 68.1, "C33": 213, "C44": 52.0, "C55": 62.6, "C66": 67.7}}, "ground_state": {"method": "r²SCAN+U", "program": "dft", "energy_above_hull_meV_per_atom": 0, "magnetic_order": "antiferromagnetic"}, "notes_on_the_results": {"notes": ["The longitudinal e is largest in size along (x, y, z) = (0.85, 0.00, 0.53), at −0.56 C/m². Of that, +0.14 comes from the electrons with the atoms held, and −0.70 from the atoms' shifts.", "A plate's most nearly longitudinal thickness vibration has a coupling k² of up to 0.8%, with the plate's normal along (x, y, z) = (0.86, 0.00, 0.51). Along it, the static permittivity with the cell held is 21.3, and the stiffness against stretching is 202 GPa. A shear thickness vibration's k² is up to 2.2%, with the normal along (x, y, z) = (0.51, 0.00, 0.86). Its motion is along (x, y, z) = (0.87, 0.00, −0.50), with an e of 0.46 C/m² in size and a stiffness at zero field of 55.8 GPa. The static permittivity along that normal is 19.4.", "In a film that its substrate holds in the plane, the transverse coefficient e₃₁,f, which is the charge on its faces for a stretch in the plane, is up to 0.74 C/m² in size, with the film's normal along c. With that normal, e₃₁,f is −0.74 C/m² for a stretch along (x, y, z) = (1.00, 0.00, 0.00), against −0.25 for one across that. Of the −0.74, +0.28 comes from the electrons with the atoms held, and −1.02 from the atoms' shifts. The harvesting figure e₃₁,f²/ε is up to 3.4 GPa, with the normal along c, where the film's relative permittivity is 18.4.", "In size, the largest longitudinal d is 4.6 pC/N, along (x, y, z) = (0.86, 0.00, 0.52). The largest voltage coefficient g of a plate with electrodes on its faces, which is d over the free crystal's permittivity, both along its normal, is 24.0 mV m/N, along (x, y, z) = (0.85, 0.00, 0.53). The largest shear coefficient of any cut is 8.9 pC/N in size, with the field along (x, y, z) = (0.51, 0.00, 0.86), and the shear in a plane that contains the field. The hydrostatic coefficient, which is the polarisation that an equal pressure on all sides gives, is 1.0 pC/N in size. For a field along the polar axis, in whichever sense gives the larger result, the least of the three principal strain coefficients is −3.5 pC/N.", "For comparison, the crystal was relaxed again and calculated wholly in PBEsol, with a U of 3.5 eV on Fe. Its volume there is 1.6% smaller. Its gap on the k-mesh is then 1.73 eV. That gives a largest longitudinal e of 0.55 C/m² and d of 4.8 pC/N. That relaxation, and any run in PBEsol with phonons or Berry phases, count in this record's times, but not in its values."]}, "run_times": {"this_property": ["r²SCAN+U finite-difference Γ-point phonons with their ground state (36 atoms, 32 k-points, spin-polarised): 76 min on 16 vCPUs (AMD EPYC).", "r²SCAN+U single point with Berry-phase polarisation, 37 runs (36 atoms, spin-polarised): from 3.6 min (50 k-points) to 8.4 min (60 k-points) on 16 vCPUs (AMD EPYC), summing to 3.5 h.", "HSE06 single point (36 atoms, 12 k-points, spin-polarised): 1.9 min on 16 vCPUs (AMD EPYC).", "HSE06 DFPT permittivity and Born charges with their ground state (36 atoms, 12 k-points, spin-polarised): 34 min on 32 vCPUs (AMD EPYC).", "PBEsol+U single point (36 atoms, 18 k-points, spin-polarised): 62 s on 4 vCPUs (AMD EPYC).", "PBEsol+U single point (36 atoms, 80 k-points, spin-polarised): 56 s on 16 vCPUs (AMD EPYC).", "PBEsol+U relaxation (36 atoms, 18 k-points, spin-polarised, 6 steps): 27 s on 16 vCPUs (AMD EPYC).", "PBEsol+U single point with band energies, 3 runs (36 atoms, 80 k-points, spin-polarised): from 43 s (bands at 7 k-points) to 99 s (bands at 47 k-points) on 16 vCPUs (AMD EPYC), summing to 3.6 min.", "PBEsol+U DFPT Γ-point phonons, permittivity and Born charges with their ground state (36 atoms, 32 k-points, 256-point k-mesh for the field's response in a reduced basis, spin-polarised): 1.7 h on 16 vCPUs (AMD EPYC).", "PBEsol+U single point with Berry-phase polarisation, 7 runs (36 atoms, 108 k-points, spin-polarised): 4.7 to 7.7 min each on 16 vCPUs (AMD EPYC), summing to 43 min.", "Together these used 134 vCPU-hours."]}}